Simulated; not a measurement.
{"formula": "LaPtSn3", "space_group": "P2_1/m", "property": "Mössbauer parameters", "of": {"nucleus": "119Sn"}, "method": {"name": "r²SCAN", "program": "dft", "known_error": "In our tests its isomer shifts missed 27 measured ones by 0.12 mm/s on average, and its splittings were typically a quarter off, and too large for tin(II)."}, "notes": ["The parameters are for atoms at rest. Velocities are for the γ ray of 23.87 keV. The splitting has the sign of eQVzz, for the excited level's tabulated quadrupole moment Q of −132 mb (Stone, IAEA, INDC(NDS)-0833, 2021). A site's number counts its element's sites in the structure's order.", "The isomer shift is against CaSnO₃ or SnO₂, from the density at the nucleus by a straight line that is fitted to the measured shifts of 27 sites. How well it ranks similar crystals hasn't been tested.", "Spin–orbit coupling is left out, which can move the gradients at and beside Pt and Sn. In our tests it moved some heavy elements' by next to nothing, and Bi's in Bi₂Se₃ by over half.", "Where the asymmetry is near 1, the signs and Vzz's axis say little.", "The remaining notes are on the crystal's structure and ground state.", "r²SCAN puts grey tin, the reference for Sn, about 0.1 eV per atom too far below white tin, the metal (against the real difference in Mehl et al., arXiv:2010.07168). So a metal's formation energy can be about 0.1 eV too high for each Sn atom, as our fit to measured intermetallics also finds, with a wide scatter. That changes its energy above the hull only where elemental Sn is a competing phase."], "caution": "The crystal's structure or ground state is in some doubt; see the notes after the results.", "structure": {"cell": {"a": 6.03, "b": 6.809, "c": 6.242, "beta": 92.42}, "sites": [["La", "2e", 0.1333, 0.25, 0.3311], ["Pt", "2e", 0.6519, 0.25, 0.5286], ["Sn", "2e", 0.9526, 0.25, 0.8446], ["Sn", "4f", 0.3811, 0.0204, 0.7834]], "relaxed_in": "r²SCAN", "starting_structure": "a calculated one from the Alexandria database"}, "values": {"sites": {"Sn1": {"isomer_shift_mm_per_s": 2.28, "quadrupole_splitting_mm_per_s": 2.48, "Vzz_1e21_V_per_m2": -29.9, "asymmetry": 0.07, "Vzz_axis": "at 30° to its shortest bond (to Pt)"}, "Sn2": {"isomer_shift_mm_per_s": 2.04, "quadrupole_splitting_mm_per_s": 0.48, "Vzz_1e21_V_per_m2": -5.22, "asymmetry": 0.86, "Vzz_axis": "at 24° to its shortest bond (to Pt)"}}, "mean_isomer_shift_mm_per_s": 2.12}, "ground_state": {"method": "r²SCAN", "program": "dft", "energy_above_hull_meV_per_atom": 63, "magnetic_order": "none"}, "notes_on_the_results": {"notes": ["By Löwdin's projections, Sn1's valence shell holds 1.50 s and 2.69 p electrons, of which the p orbital along the axis of Vzz holds 1.11 electrons, and the two across it 0.79 each on average; Sn2's valence shell holds 1.46 s and 2.62 p electrons, of which the p orbital along the axis of Vzz holds 0.91 electrons, and the two across it 0.86 each on average. These counts move charge from anions to cations, so they compare only between sites with like neighbours, and to about 0.03 electron. In our tests such counts followed large changes of a gradient, but not always those of about 10%. In a few test crystals an s electron was worth about +3.6 mm/s of shift, and a p electron −0.4.", "The remaining notes are on the crystal's structure and ground state.", "Another structure of this formula, one from Alexandria in space group Cmmm, lies 52 meV per atom below the crystal."]}, "run_times": {"this_property": ["r²SCAN single point with electric field gradients, 2 runs (10 atoms): 26 s (720 k-points) and 70 s (1,512 k-points) on 16 vCPUs (Intel Xeon).", "r²SCAN single point (10 atoms, 320 k-points): 23 s on 16 vCPUs (Intel Xeon).", "Together these used 32 vCPU-minutes."]}}